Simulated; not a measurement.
{"formula": "V4MnRh5", "space_group": "P4/mmm", "property": "orbital make-up of the electronic states", "method": {"name": "r²SCAN, with Löwdin's projections of the states", "program": "our DFT code", "known_error": "In our tests on 61 crystals, our DFT code and VASP agreed within 0.05 eV on a centre and 1 point on a share nine times in ten, but another choice of orbitals often changes a share by 10 to 60% of itself, and typically moves a centre by 0.1 eV, or by 0.3 for an early metal's d and 0.7 for a metal's p."}, "notes": ["Our DFT code projects the states on free atoms' orbitals, made orthogonal by Löwdin's method, and our own script averages over energy, so counts and shares are approximate.", "A shell's centre is the mean energy of the middle 80% of its filled states, over all its element's atoms, and its marks are the means around their 10% and 90% points. Its count includes its share of the bonds, so a formally empty shell has one too.", "Energies are from the Fermi level, and states are counted down to −12 eV, or −17 for V 3d. A shell may have gaps between its marks, so its centre is a mean and needn't be a level. Weight in a distant band can pull a mark far out, and the centre too.", "Densities of states are of both spins, and are converged to about 5%, except beside narrow peaks and in dips. Those at the Fermi level are averaged over about 0.1 eV, so beside a steep edge they take in its tail.", "The rest of the states lies in shells that aren't named, such as most elements' outer s, or in no orbital, as between the atoms. Most metals' empty p shells aren't projected on, so their neighbours' counts and shares take in part of that weight.", "The remaining notes are on the crystal's structure and ground state.", "r²SCAN can give a metal moments that are too large, or that the real one lacks, and can choose the wrong order."], "values": {"filled_shells": {"V 3d": {"electrons_per_atom": 3.8, "centre_eV": -2.22, "lower_mark_eV": -4.7, "upper_mark_eV": -0.3}, "Mn 3d": {"electrons_per_atom": 5.5, "centre_eV": -3.11, "lower_mark_eV": -4.8, "upper_mark_eV": -1.1}, "Rh 4d": {"electrons_per_atom": 8.3, "centre_eV": -3.2, "lower_mark_eV": -4.9, "upper_mark_eV": -1.2}}, "states_at_the_fermi_level_per_eV_per_atom": 0.81, "mean_states_per_eV_per_atom_in_ranges_from_the_fermi_level": {"−1.5 to 0 eV": 0.97, "−0.3 to 0 eV": 0.82, "0 to 0.3 eV": 0.8, "0 to 1.5 eV": 1.19}, "shares_at_the_fermi_level_percent": {"V 3d": 59, "Rh 4d": 25, "Mn 3d": 4, "the rest": 12}, "states_at_the_fermi_level_per_eV_per_atom_of_its_element": {"V 3d": 1.2, "Mn 3d": 0.3, "Rh 4d": 0.4}}, "structure": {"cell": {"a": 2.776, "c": 17.772}, "sites": [["V", "2g", 0, 0, 0.1989], ["V", "2g", 0, 0, 0.3996], ["Mn", "1a", 0, 0, 0], ["Rh", "1d", 0.5, 0.5, 0.5], ["Rh", "2h", 0.5, 0.5, 0.1054], ["Rh", "2h", 0.5, 0.5, 0.3008]], "relaxed_in": "r²SCAN", "starting_structure": "a calculated one from the Alexandria database"}, "ground_state": {"method": "r²SCAN", "program": "our DFT code", "energy_above_hull_meV_per_atom": 36, "magnetic_order": "ferrimagnetic"}, "notes_on_the_results": {"notes": ["Within 1.5 eV of the Fermi level the density of states, per eV and atom and averaged over about 0.1 eV, is highest (1.61) at +1.35 eV. Within 1.5 eV of the Fermi level it is lowest (0.79) at +0.10 eV."]}, "run_times": {"this_property": ["Our DFT code, r²SCAN single point with density of states (20 atoms, 9×9×9 k-mesh, 17×17×17 k-mesh for the density of states, spin-polarised): 5.9 min on 16 vCPUs (AMD EPYC)."]}}